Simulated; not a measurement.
{"formula": "KNpPuBr6", "space_group": "P-31c", "property": "electric field gradients and quadrupole couplings", "method": {"name": "r²SCAN+U (U = 1 eV on Np and 1 eV on Pu)", "program": "dft", "known_error": "In our tests on 74 crystals, none a known magnet or with a U, 83 quadrupole couplings lay typically 10% from the measured ones, but small ones can be far off, and in four salts with nearly degenerate d orbitals Fe's Mössbauer splittings were mostly 1.6 to 3 times too large."}, "notes": ["The gradients are for atoms at rest. Vzz is the tensor's principal value of largest size. A coupling is the size of eQVzz/h, for the isotope's tabulated quadrupole moment Q (Stone, IAEA, INDC(NDS)-0833, 2021).", "Spin–orbit coupling is left out, which can move the gradients at and beside Np and Pu. In our tests it moved some heavy elements' by next to nothing, and Bi's in Bi₂Se₃ by over half.", "The gradients are those of the magnetic state, whose order, uneven filling of the orbitals or slight distortion can give a site a gradient or an asymmetry that the structure's symmetry forbids. Where it makes a site's atoms differ, the largest is given. An NQR line leaves out the hyperfine field of that order, which would split it.", "The remaining notes are on the crystal's structure and ground state.", "The ground state's moments on neptunium and plutonium are the spins alone, without the orbital moments that spin–orbit coupling brings. The real moments on neptunium and plutonium, and their order, may be quite different, or they may vanish.", "With spin–orbit coupling a gap in r²SCAN+U is usually too narrow, so it needn't be nearer the real one than the gap without.", "r²SCAN+U can choose the wrong magnetic order, or give one to a crystal that really has none."], "caution": "The crystal's structure or ground state is in some doubt; see the notes after the results.", "values": {"sites": {"K": {"Vzz_1e21_V_per_m2": 0.119, "asymmetry": 0.0, "isotope": "39K", "quadrupole_coupling_size_MHz": 0.174, "highest_NQR_line_MHz": 0.087}, "Np": {"Vzz_1e21_V_per_m2": null}, "Pu": {"Vzz_1e21_V_per_m2": null}, "Br": {"Vzz_1e21_V_per_m2": -7.56, "asymmetry": 0.33, "Vzz_axis": "at 84° to its shortest bond (to Np)", "isotope": "79Br", "quadrupole_coupling_size_MHz": 56.4, "highest_NQR_line_MHz": 28.7}}}, "structure": {"cell": {"a": 7.65, "c": 14.003}, "sites": [["K", "2b", 0, 0, 0], ["Np", "2c", "1/3", "2/3", 0.25], ["Pu", "2d", "2/3", "1/3", 0.25], ["Br", "12i", 0.0095, 0.3678, 0.1299]], "relaxed_in": "r²SCAN+U (U = 1 eV on Np and 1 eV on Pu)", "starting_structure": "a calculated one from the Alexandria database"}, "ground_state": {"method": "r²SCAN+U", "program": "dft", "energy_above_hull_meV_per_atom": 20, "magnetic_order": "ferromagnetic", "kind_of_order_is_decided_in_this_method": false}, "notes_on_the_results": {"notes": ["In 10²¹ V/m², Vzz comes out as −4.73 (asymmetry 0.00) at Np and +4.55 (asymmetry 0.00) at Pu. That isn't given as a value, since the f shell may be partly filled, and this calculation can't be relied on for which of its orbitals are filled.", "By Löwdin's projections, Br's p orbital along the axis of Vzz holds 1.86 electrons, and the two across it 1.78 each on average. These counts move charge from anions to cations, so they compare only between sites with like neighbours, and to about 0.03 electron. In our tests an imbalance of under 0.2 electron followed the gradient poorly.", "The remaining notes are on the crystal's structure and ground state.", "The lowest calculated mixture of competing phases rests on the fitted energy of Np, with which that metal's compounds can be off by 1 eV for each of its atoms. Alloys and other metal-rich compounds of Np are left out in r²SCAN+U, and one of them might lower the mixture.", "The magnetic order is undecided, since the lowest states are too close to rank with confidence.", "The electrons with a U may settle in several states, and this is the lowest that a search found in this cell."]}, "run_times": {"this_property": ["r²SCAN+U single point with electric field gradients (18 atoms, 75 k-points, spin-polarised): 41 s on 16 vCPUs (Intel Xeon).", "r²SCAN+U single point (18 atoms, 75 k-points, spin-polarised): 43 s on 16 vCPUs (Intel Xeon).", "Together these used 22 vCPU-minutes."]}}